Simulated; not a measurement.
{"formula": "YCoNi2", "space_group": "R-3m", "property": "electric field gradients and quadrupole couplings", "method": {"name": "r²SCAN", "program": "our DFT code", "known_error": "In our tests on 74 crystals, none a known magnet or with a U, 83 quadrupole couplings lay typically 10% from the measured ones, but small ones can be far off, and in four salts with nearly degenerate d orbitals Fe's Mössbauer splittings were mostly 1.6 to 3 times too large."}, "notes": ["The gradients are for atoms at rest. Vzz is the tensor's principal value of largest size. A coupling is the size of eQVzz/h, for the isotope's tabulated quadrupole moment Q (Stone, IAEA, INDC(NDS)-0833, 2021). A site's number counts its element's sites in the structure's order.", "The gradient at Ni is less sure than the known error says. In our repeats of gradients over 0.3 × 10²¹ V/m² that passed our other checks, our DFT code's and VASP's sizes differed by over a quarter at 17 of 48 sites of Ni and 12 of 44 of Ir, against 4% of all others.", "The gradients are those of the magnetic state, whose order, uneven filling of the orbitals or slight distortion can give a site a gradient or an asymmetry that the structure's symmetry forbids. Where it makes a site's atoms differ, the largest is given. An NQR line leaves out the hyperfine field of that order, which would split it.", "The remaining notes are on the crystal's structure and ground state.", "r²SCAN puts the magnetic metals Cr, Fe and Co too low in energy beside many of their compounds, so one that has been made can seem unstable, most of all where that element is among its competing phases.", "r²SCAN can give a metal moments that are too large, or that the real one lacks, and can choose the wrong order."], "caution": "Some of these results are doubtful; see the notes after them.", "structure": {"cell": {"a": 4.954, "c": 24.308}, "sites": [["Y", "3a", 0, 0, 0], ["Y", "6c", 0, 0, 0.1385], ["Co", "3b", 0, 0, 0.5], ["Co", "6c", 0, 0, 0.3308], ["Ni", "18h", 0.1651, 0.8349, 0.4137]], "relaxed_in": "r²SCAN", "starting_structure": "a calculated one from the Open Quantum Materials Database"}, "values": {"sites": {"Y1": {"Vzz_1e21_V_per_m2": 6.73, "asymmetry": 0.0}, "Y2": {"Vzz_1e21_V_per_m2": 0.87, "asymmetry": 0.0}, "Co1": {"Vzz_1e21_V_per_m2": 0.25, "asymmetry": 0.0, "Vzz_axis": "along c", "isotope": "59Co", "quadrupole_coupling_size_MHz": 2.57, "highest_NQR_line_MHz": 0.55}, "Co2": {"Vzz_1e21_V_per_m2": -2.79, "asymmetry": 0.0, "Vzz_axis": "along c", "isotope": "59Co", "quadrupole_coupling_size_MHz": 28.4, "highest_NQR_line_MHz": 6.08}, "Ni": {"Vzz_1e21_V_per_m2": -2.05, "asymmetry": 0.83, "isotope": "61Ni", "quadrupole_coupling_size_MHz": 8.03, "highest_NQR_line_MHz": 4.46}}}, "ground_state": {"method": "r²SCAN", "program": "our DFT code", "energy_above_hull_meV_per_atom": 56, "magnetic_order": "ferromagnetic"}, "notes_on_the_results": {"notes": ["By Löwdin's projections, Co1's d orbitals hold 7.83 electrons, and dxy + dx²−y² − (dxz + dyz)/2 − dz² is +0.24, with z along the axis of Vzz; Co2's d orbitals hold 7.77 electrons, and dxy + dx²−y² − (dxz + dyz)/2 − dz² is +0.09, with z along the axis of Vzz. These counts move charge from anions to cations, so they compare only between sites with like neighbours, and to about 0.03 electron. A positive imbalance makes Vzz more positive, but uneven p orbitals, which aren't counted, often outweigh it.", "At Y1, Y2 and Ni, a coarser mesh of k-points may change the gradient by up to a quarter, or by 0.04 × 10²¹ V/m² where it is small.", "Where the asymmetry is near 1, Vzz's sign and axis say little."]}, "run_times": {"this_property": ["Our DFT code, r²SCAN single point with electric field gradients, 2 runs (12 atoms, spin-polarised): 18 s (500 k-points) and 37 s (1,323 k-points) on 16 vCPUs (AMD EPYC).", "Our DFT code, r²SCAN single point (12 atoms, 500 k-points, spin-polarised): 21 s on 16 vCPUs (AMD EPYC).", "Together these used 20 vCPU-minutes."]}}